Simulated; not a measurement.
{"formula": "NbMoTe4", "space_group": "C2/m", "property": "plasma frequency and Fermi velocity", "method": {"name": "r²SCAN+rVV10", "program": "The DFT code and BoltzTraP2 26.3.1", "known_error": "In our tests on 28 metals, its plasma frequencies missed the measured ones by 13% in the median and were mostly too high, most of all in the magnets Fe and FeSn, at 1.7 and 2.6 times the measured."}, "notes": ["BoltzTraP2 interpolated the bands from 878 irreducible k-points. The sums over the Fermi surface are at 300 K, without spin–orbit coupling. The plasma frequency is Drude's, unscreened. All electrons are taken to have one mean free path λ, which isn't calculated. Correlations that make electrons heavier are left out.", "These are the figures of the magnetic order that is given, and can change much with that order."], "caution": "The crystal's structure or ground state is in some doubt; see the notes after the results.", "values": {"plasma_frequency_eV": 2.18, "rms_fermi_velocity_1e5_m_per_s": 3.51, "resistivity_times_mean_free_path_1e-16_ohm_m2": 39.6, "lowest_plasma_frequency_eV": 0.71, "highest_plasma_frequency_eV": 3.03, "resistivity_times_mean_free_path_along_best_axis_1e-16_ohm_m2": 23.6, "resistivity_times_mean_free_path_along_worst_axis_1e-16_ohm_m2": 269}, "structure": {"cell": {"a": 14.328, "b": 3.635, "c": 6.287, "beta": 98.36}, "sites": [["Nb", "2a", 0, 0, 0], ["Mo", "2d", 0, 0.5, 0.5], ["Te", "4i", 0.1281, 0, 0.3783], ["Te", "4i", 0.3711, 0, 0.1284]], "relaxed_in": "r²SCAN+rVV10", "starting_structure": "a calculated one from the Alexandria database"}, "ground_state": {"method": "r²SCAN+rVV10", "program": "dft", "energy_above_hull_meV_per_atom": 96, "magnetic_order": "antiferromagnetic"}, "notes_on_the_results": {"notes": ["The plasma frequency is 3.03 eV along c, 2.15 along b and 0.71 normal to the bc plane, with a root mean square of 2.18. On their own k-mesh, these sums have 0.40 states per eV and atom at the Fermi level.", "The resistivity times λ is 23.6 × 10⁻¹⁶ Ω m² along c, 33.9 along b and 269 normal to the bc plane, with a harmonic mean of 39.6.", "The remaining notes are on the crystal's structure and ground state.", "Another structure of this formula, one built by analogy with a form of NbMoS₄, in space group Pm, lies 86 meV per atom below the crystal.", "Only some starts reach its moments, and DFT often gives such a metal moments that the real one lacks, so this one's may not be real."]}, "run_times": {"this_property": ["r²SCAN+rVV10 single point with band energies, 6 runs (12 atoms, 280 k-points, spin-polarised): from 95 s (bands at 122 k-points) to 2.9 min (bands at 439 k-points) on 16 vCPUs (Intel Xeon), summing to 15 min.", "BoltzTraP2, band interpolation and Boltzmann transport, 3 runs (12 atoms, 10 bands): from 4 s (122 irreducible k-points) to 6 s (878 irreducible k-points) on 4 vCPUs (AMD EPYC), summing to 14 s.", "Together these used 3.9 vCPU-hours."]}}